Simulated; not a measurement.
{"formula": "Sc3FeCo8", "space_group": "R3m", "property": "electric field gradients and quadrupole couplings", "method": {"name": "r²SCAN", "program": "dft", "known_error": "In our tests on 74 crystals, none a known magnet or with a U, 83 quadrupole couplings lay typically 10% from the measured ones, but small ones can be far off, and in four salts with nearly degenerate d orbitals Fe's Mössbauer splittings were mostly 1.6 to 3 times too large."}, "notes": ["The gradients are for atoms at rest. Vzz is the tensor's principal value of largest size. A coupling is the size of eQVzz/h, for the isotope's tabulated quadrupole moment Q (Stone, IAEA, INDC(NDS)-0833, 2021). A site's number counts its element's sites in the structure's order.", "The gradients are those of the magnetic state, whose order, uneven filling of the orbitals or slight distortion can give a site a gradient or an asymmetry that the structure's symmetry forbids. Where it makes a site's atoms differ, the largest is given. An NQR line leaves out the hyperfine field of that order, which would split it.", "The remaining notes are on the crystal's structure and ground state.", "r²SCAN puts the magnetic metals Cr, Fe and Co too low in energy beside many of their compounds, so one that has been made can seem unstable, most of all where that element is among its competing phases.", "r²SCAN can give a metal moments that are too large, or that the real one lacks, and can choose the wrong order."], "caution": "Some of these results are doubtful; see the notes after them.", "structure": {"cell": {"a": 4.81, "c": 23.617}, "sites": [["Sc", "3a", 0, 0, 0], ["Sc", "3a", 0, 0, 0.1279], ["Sc", "3a", 0, 0, 0.5077], ["Fe", "3a", 0, 0, 0.6291], ["Co", "3a", 0, 0, 0.3152], ["Co", "3a", 0, 0, 0.8154], ["Co", "9b", 0.1657, 0.8343, 0.9005], ["Co", "9b", 0.1681, 0.8319, 0.3973]], "relaxed_in": "r²SCAN", "starting_structure": "a calculated one from the Alexandria database"}, "values": {"sites": {"Sc1": {"Vzz_1e21_V_per_m2": 0.61, "asymmetry": 0.0, "Vzz_axis": "along c (towards a neighbouring Sc)", "isotope": "45Sc", "quadrupole_coupling_size_MHz": 3.22, "highest_NQR_line_MHz": 0.69}, "Sc2": {"Vzz_1e21_V_per_m2": -0.14, "asymmetry": 0.0, "Vzz_axis": "along c (towards a neighbouring Sc)", "isotope": "45Sc", "quadrupole_coupling_size_MHz": 0.739, "highest_NQR_line_MHz": 0.158}, "Sc3": {"Vzz_1e21_V_per_m2": -0.32, "asymmetry": 0.0, "Vzz_axis": "along c (towards a neighbouring Fe)", "isotope": "45Sc", "quadrupole_coupling_size_MHz": 1.72, "highest_NQR_line_MHz": 0.368}, "Fe": {"Vzz_1e21_V_per_m2": -0.91, "asymmetry": 0.0}, "Co1": {"Vzz_1e21_V_per_m2": -5.45, "asymmetry": 0.0, "isotope": "59Co", "quadrupole_coupling_size_MHz": 55.4, "highest_NQR_line_MHz": 11.9}, "Co2": {"Vzz_1e21_V_per_m2": -5.22, "asymmetry": 0.0, "isotope": "59Co", "quadrupole_coupling_size_MHz": 53.0, "highest_NQR_line_MHz": 11.4}, "Co3": {"Vzz_1e21_V_per_m2": -5.41, "asymmetry": 0.3, "isotope": "59Co", "quadrupole_coupling_size_MHz": 54.9, "highest_NQR_line_MHz": 11.7}, "Co4": {"Vzz_1e21_V_per_m2": -4.91, "asymmetry": 0.24, "isotope": "59Co", "quadrupole_coupling_size_MHz": 49.9, "highest_NQR_line_MHz": 10.6}}}, "ground_state": {"method": "r²SCAN", "program": "dft", "energy_above_hull_meV_per_atom": 40, "magnetic_order": "ferromagnetic"}, "notes_on_the_results": {"notes": ["At Fe, Co1, Co2, Co3 and Co4, a coarser mesh of k-points may change the gradient by up to a quarter, or by 0.04 × 10²¹ V/m² where it is small."]}, "run_times": {"this_property": ["r²SCAN single point with electric field gradients, 2 runs (12 atoms, spin-polarised): 49 s (500 k-points) and 1.9 min (1,323 k-points) on 16 vCPUs (AMD EPYC)."]}}